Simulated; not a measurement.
{"material": "amorphous Ga₂Si₂O₇ on Ge", "family": "amorphous insulators on silicon, germanium and other cubic channels", "design": {"channel": "Ge", "host": "Ga", "guest": "Si", "share": 0.5, "nitrogen": 0}, "what": "one periodic stack of amorphous Ga₂Si₂O₇ and Ge(001), with two interfaces", "formula": "Ga26Ge88O107Si26", "method": "A stack is periodic, with two abrupt interfaces on Ge(001), and has no native oxide, interlayer, hydrogen or fixed charge. The insulator has just enough extra anions to take the electrons of the faces' cut bonds. The insulator was melted and quenched between the faces by the learned potential PET-MAD, with every mass set to 25 u, under restraints that keep the channel whole, its back bonds free of anions, the anions apart and the film unpolarised. Then r²SCAN relaxed it for up to about eight steps at one k-point, with the channel's inner planes held, and lined up the two sides by the potentials at their atoms. The insulator's edges are medians over 6 cells of the glass alone, which PET-MAD quenched and r²SCAN relaxed. They are from PBE0 with 1/ε∞ of exact exchange, in one snapshot of PET-MAD's zero-point and 300 K vibrations. The channel's edges are HSE06's at r²SCAN's lattice, with the valence edge raised as spin–orbit coupling raises r²SCAN's. The code is our DFT code, but for the channel's lattice and spin–orbit shift and the glass's ε∞, which are VASP's.", "check_against_measurements": {"summary": "This method failed its check, against internal photoemission from one group on 12 channels and photoemission from seven groups on silicon. Between channels, a change in the insulator's conduction edge over the channel's valence edge was 0.68 eV off (root mean square), where 0.5 was allowed and predicting no change gives 0.70. A change of insulator was 0.69 eV off for electrons, against 0.64, and 0.87 for holes, against 0.92. Without silica, both were about twice as far off as predicting no change. Against internal photoemission, the conduction edges of insulators other than silica lay 0.5 eV too low on silicon, on average, and 0.5 eV too high on germanium. Barriers for holes were 0.7 eV too high on average, and Al₂O₃'s and HfO₂'s on silicon 0.9 to 2.3 eV too high. Nine of the alloy channels weren't compared, SiGe among them. The channel's gap, which the barrier for electrons subtracts, is unchecked, as are the density, the permittivity and the bonds.", "properties": {}}, "caveats": ["The potential feels no long-range field, and it sets where the ions near the interface end up, and so the interface's dipole. Melting eight pairs again in r²SCAN moved their mean barriers by up to 0.7 eV, and the standard errors leave that out.", "A stack has a gap if r²SCAN gives it over 0.3 eV at its one k-point. The others are averaged in, and the mean is unsound if they are the majority.", "By our own rule, a cell is partly crystallised if its cations' strongest Bragg peak is over half a perfect crystal's. Glassy ones have 0.15 to 0.4 of it, and some lie between.", "The hybrid's gaps of these glasses can miss those of real films by about 2 eV either way. Silica's is 9.9 eV against a measured 8.9 (Afanas'ev and Stesmans, 2000)."], "this_stack": {"electron_barrier_ev": 1.714, "hole_barrier_ev": 4.505, "r2scan_gap_at_one_k_point_ev": 0.681}, "mean_of_all_stacks": {"electron_barrier_ev": 2.037, "hole_barrier_ev": 4.182, "percent_with_a_gap": 100.0}, "partly_crystallised": false, "strongest_bragg_peak_of_the_cations": 0.159, "mean_atom_of_the_channel_faces": {"bonds_to_insulator_anions": 2.0, "bonds_to_insulator_cations": 0.0, "bonds_along_the_face": 0.0, "share_with_under_four_bonds": 0.062}, "largest_force_left_ev_angstrom": 0.203, "quench_ps": 14.1, "structure_from_learned_potential": {"lattice_angstrom": [[11.361, 0.0, 0.0], [0.0, 11.361, 0.0], [0.0, 0.0, 33.728]], "sites_fractional": [["Ge", 0.0219, 0.0349, 0.4149], ["Ge", 0.2392, 0.2247, 0.4172], ["Ge", 0.037, 0.52, 0.4174], ["Ge", 0.2063, 0.743, 0.4318], ["Ge", 0.5146, 0.0246, 0.4214], ["Ge", 0.723, 0.2425, 0.4292], ["Ge", 0.5192, 0.5443, 0.4225], ["Ge", 0.7488, 0.7335, 0.4251], ["Ge", 0.1329, 0.3712, 0.3771], ["Ge", 0.3804, 0.1238, 0.3754], ["Ge", 0.1326, 0.8823, 0.3785], ["Ge", 0.3703, 0.6495, 0.3819], ["Ge", 0.6209, 0.3847, 0.3831], ["Ge", 0.8692, 0.1422, 0.3799], ["Ge", 0.634, 0.8783, 0.3832], ["Ge", 0.8827, 0.6262, 0.3799], ["Ge", 0.0001, 0.2544, 0.3365], ["Ge", 0.2553, 0.0001, 0.3353], ["Ge", 0.0032, 0.7545, 0.3377], ["Ge", 0.2597, 0.5057, 0.3384], ["Ge", 0.5035, 0.2573, 0.3375], ["Ge", 0.7536, 0.0027, 0.3389], ["Ge", 0.5066, 0.7563, 0.3385], ["Ge", 0.7529, 0.5, 0.3389], ["Ge", 0.125, 0.125, 0.2947], ["Ge", 0.375, 0.375, 0.2947], ["Ge", 0.125, 0.625, 0.2947], ["Ge", 0.375, 0.875, 0.2947], ["Ge", 0.625, 0.125, 0.2947], ["Ge", 0.875, 0.375, 0.2947], ["Ge", 0.625, 0.625, 0.2947], ["Ge", 0.875, 0.875, 0.2947], ["Ge", 0.0, 0.0, 0.2526], ["Ge", 0.25, 0.25, 0.2526], ["Ge", 0.0, 0.5, 0.2526], ["Ge", 0.25, 0.75, 0.2526], ["Ge", 0.5, 0.0, 0.2526], ["Ge", 0.75, 0.25, 0.2526], ["Ge", 0.5, 0.5, 0.2526], ["Ge", 0.75, 0.75, 0.2526], ["Ge", 0.125, 0.375, 0.2105], ["Ge", 0.375, 0.125, 0.2105], ["Ge", 0.125, 0.875, 0.2105], ["Ge", 0.375, 0.625, 0.2105], ["Ge", 0.625, 0.375, 0.2105], ["Ge", 0.875, 0.125, 0.2105], ["Ge", 0.625, 0.875, 0.2105], ["Ge", 0.875, 0.625, 0.2105], ["Ge", 0.0, 0.25, 0.1684], ["Ge", 0.25, 0.0, 0.1684], ["Ge", 0.0, 0.75, 0.1684], ["Ge", 0.25, 0.5, 0.1684], ["Ge", 0.5, 0.25, 0.1684], ["Ge", 0.75, 0.0, 0.1684], ["Ge", 0.5, 0.75, 0.1684], ["Ge", 0.75, 0.5, 0.1684], ["Ge", 0.125, 0.125, 0.1263], ["Ge", 0.375, 0.375, 0.1263], ["Ge", 0.125, 0.625, 0.1263], ["Ge", 0.375, 0.875, 0.1263], ["Ge", 0.625, 0.125, 0.1263], ["Ge", 0.875, 0.375, 0.1263], ["Ge", 0.625, 0.625, 0.1263], ["Ge", 0.875, 0.875, 0.1263], ["Ge", 0.0022, 0.0009, 0.0826], ["Ge", 0.2539, 0.2448, 0.0825], ["Ge", 0.0034, 0.5022, 0.0861], ["Ge", 0.2532, 0.7423, 0.0841], ["Ge", 0.4991, 0.0041, 0.082], ["Ge", 0.7545, 0.2449, 0.0813], ["Ge", 0.5062, 0.4975, 0.0832], ["Ge", 0.7499, 0.7472, 0.0856], ["Ge", 0.1288, 0.3795, 0.0458], ["Ge", 0.3724, 0.1212, 0.0347], ["Ge", 0.12, 0.8609, 0.0435], ["Ge", 0.3832, 0.622, 0.0415], ["Ge", 0.6325, 0.3748, 0.0391], ["Ge", 0.8874, 0.1277, 0.0367], ["Ge", 0.6332, 0.8763, 0.0447], ["Ge", 0.8781, 0.6247, 0.0456], ["Ge", 0.0014, 0.2834, 0.9985], ["Ge", 0.2621, 0.9544, 0.0001], ["Ge", 0.9709, 0.7618, 0.9992], ["Ge", 0.2709, 0.4786, 0.0023], ["Ge", 0.4846, 0.277, 0.995], ["Ge", 0.7714, 0.9771, 0.001], ["Ge", 0.4946, 0.7685, 0.0029], ["Ge", 0.7872, 0.4849, 0.0011], ["Si", 0.7559, 0.0095, 0.5996], ["O", 0.7312, 0.3748, 0.9125], ["O", 0.9923, 0.4934, 0.4662], ["Ga", 0.8749, 0.7883, 0.7017], ["Si", 0.4536, 0.468, 0.6757], ["Si", 0.3383, 0.6433, 0.7277], ["O", 0.7376, 0.1482, 0.6069], ["Ga", 0.241, 0.1963, 0.8319], ["O", 0.7146, 0.404, 0.4896], ["O", 0.9142, 0.7108, 0.62], ["O", 0.0473, 0.5134, 0.6404], ["Si", 0.9556, 0.7535, 0.7918], ["O", 0.0233, 0.8466, 0.8188], ["Ga", 0.3421, 0.3879, 0.4893], ["O", 0.4249, 0.9739, 0.4601], ["O", 0.064, 0.0912, 0.6302], ["O", 0.6853, 0.8896, 0.8393], ["O", 0.4968, 0.9724, 0.6127], ["Ga", 0.4971, 0.6483, 0.7996], ["O", 0.2335, 0.8693, 0.5273], ["O", 0.5539, 0.5654, 0.6734], ["O", 0.9951, 0.8617, 0.5204], ["O", 0.095, 0.0489, 0.552], ["Ga", 0.1326, 0.1881, 0.9188], ["Ga", 0.3475, 0.8917, 0.7028], ["O", 0.5982, 0.2396, 0.7567], ["O", 0.0762, 0.5298, 0.8976], ["Ga", 0.9444, 0.5141, 0.7301], ["O", 0.8688, 0.8679, 0.9805], ["O", 0.1771, 0.5912, 0.4236], ["O", 0.043, 0.6473, 0.7786], ["Si", 0.3095, 0.3241, 0.6245], ["O", 0.294, 0.9474, 0.7591], ["Ga", 0.4707, 0.184, 0.78], ["O", 0.5061, 0.8501, 0.6893], ["O", 0.5142, 0.029, 0.8022], ["O", 0.1717, 0.935, 0.9572], ["O", 0.9075, 0.2702, 0.8551], ["Si", 0.8608, 0.2734, 0.6841], ["O", 0.3749, 0.3793, 0.9812], ["O", 0.6421, 0.881, 0.7602], ["O", 0.6531, 0.6524, 0.7877], ["Ga", 0.3759, 0.8796, 0.4981], ["Ga", 0.0226, 0.0551, 0.6816], ["O", 0.6701, 0.9778, 0.5621], ["O", 0.4646, 0.491, 0.4697], ["O", 0.4115, 0.2156, 0.6215], ["O", 0.7469, 0.5857, 0.9636], ["Si", 0.2315, 0.0859, 0.7508], ["Ga", 0.6768, 0.623, 0.6467], ["Ga", 0.4042, 0.2317, 0.5623], ["O", 0.0606, 0.7687, 0.4526], ["O", 0.6331, 0.6391, 0.442], ["O", 0.8782, 0.3024, 0.6376], ["Si", 0.991, 0.9156, 0.8601], ["Ga", 0.6003, 0.7674, 0.7259], ["O", 0.1111, 0.4901, 0.7323], ["O", 0.3362, 0.9009, 0.9024], ["Si", 0.3674, 0.0391, 0.8945], ["O", 0.981, 0.1368, 0.9168], ["O", 0.2691, 0.3091, 0.5788], ["O", 0.1431, 0.4597, 0.8117], ["O", 0.7564, 0.3531, 0.57], ["O", 0.6183, 0.1292, 0.4407], ["O", 0.2725, 0.6164, 0.77], ["Si", 0.5906, 0.3804, 0.9153], ["Si", 0.4254, 0.4022, 0.8452], ["O", 0.6689, 0.0366, 0.9682], ["Ga", 0.2459, 0.6904, 0.5265], ["O", 0.7562, 0.1311, 0.8903], ["O", 0.5517, 0.5085, 0.9314], ["O", 0.9376, 0.6353, 0.6928], ["O", 0.3919, 0.4396, 0.6332], ["O", 0.1303, 0.1274, 0.4374], ["O", 0.1971, 0.4341, 0.5014], ["O", 0.3224, 0.4469, 0.8732], ["Si", 0.9296, 0.591, 0.6446], ["O", 0.1564, 0.2718, 0.87], ["O", 0.8523, 0.6884, 0.8204], ["Si", 0.8937, 0.1445, 0.879], ["Ga", 0.3686, 0.9453, 0.8075], ["Ga", 0.7678, 0.7794, 0.8666], ["O", 0.8995, 0.9839, 0.5912], ["Si", 0.107, 0.9067, 0.5466], ["O", 0.9354, 0.2044, 0.5716], ["O", 0.4663, 0.5027, 0.8148], ["O", 0.3104, 0.7399, 0.474], ["O", 0.9566, 0.3699, 0.7026], ["Ga", 0.1053, 0.4147, 0.678], ["O", 0.5577, 0.7253, 0.9577], ["O", 0.1153, 0.9309, 0.8831], ["O", 0.1893, 0.7292, 0.9144], ["O", 0.6805, 0.6759, 0.8938], ["O", 0.9762, 0.4416, 0.5375], ["O", 0.4557, 0.0888, 0.546], ["O", 0.4691, 0.6808, 0.7453], ["O", 0.3205, 0.0507, 0.8468], ["Ga", 0.1648, 0.4384, 0.8654], ["Si", 0.2019, 0.8696, 0.9152], ["O", 0.4579, 0.3461, 0.5272], ["O", 0.6114, 0.583, 0.5422], ["O", 0.8969, 0.1426, 0.6957], ["O", 0.3853, 0.8682, 0.9863], ["O", 0.8947, 0.3875, 0.9808], ["O", 0.719, 0.7391, 0.689], ["O", 0.3259, 0.0152, 0.6726], ["O", 0.3866, 0.2783, 0.8195], ["Ga", 0.6346, 0.1099, 0.9225], ["O", 0.5748, 0.1322, 0.6848], ["Ga", 0.8272, 0.413, 0.5264], ["O", 0.4848, 0.8579, 0.5405], ["O", 0.5045, 0.0616, 0.8973], ["O", 0.3471, 0.5223, 0.7032], ["Si", 0.601, 0.2529, 0.7088], ["O", 0.5914, 0.7248, 0.612], ["O", 0.361, 0.6456, 0.5578], ["O", 0.3507, 0.1626, 0.7451], ["O", 0.0101, 0.6727, 0.9584], ["O", 0.168, 0.1303, 0.7909], ["O", 0.3334, 0.267, 0.455], ["O", 0.8016, 0.5292, 0.6399], ["O", 0.1023, 0.6317, 0.5222], ["O", 0.1196, 0.2671, 0.9657], ["O", 0.7426, 0.4888, 0.836], ["O", 0.7304, 0.3068, 0.6985], ["Ga", 0.5853, 0.8619, 0.6423], ["Si", 0.148, 0.549, 0.7759], ["Si", 0.6367, 0.6259, 0.9359], ["Si", 0.8237, 0.2592, 0.5965], ["O", 0.8943, 0.8093, 0.7538], ["Si", 0.5263, 0.9797, 0.5645], ["O", 0.9014, 0.8378, 0.8861], ["O", 0.2096, 0.5481, 0.9614], ["O", 0.7301, 0.9276, 0.637], ["Si", 0.9577, 0.8421, 0.4746], ["Ga", 0.4504, 0.0931, 0.6545], ["O", 0.8301, 0.7759, 0.4684], ["Ga", 0.5764, 0.4585, 0.512], ["Si", 0.0727, 0.4991, 0.5075], ["O", 0.9365, 0.0417, 0.8483], ["O", 0.8296, 0.5169, 0.7645], ["Si", 0.0082, 0.0925, 0.5871], ["O", 0.4732, 0.8151, 0.8136], ["O", 0.5017, 0.3488, 0.6956], ["O", 0.2791, 0.7491, 0.7039], ["Si", 0.5959, 0.9052, 0.8038], ["O", 0.2127, 0.3147, 0.6596], ["O", 0.5341, 0.3532, 0.8723], ["O", 0.1075, 0.8467, 0.5896], ["O", 0.2833, 0.1262, 0.9189], ["Ga", 0.9807, 0.8523, 0.6207], ["Si", 0.7673, 0.5792, 0.8012], ["O", 0.9449, 0.9728, 0.4552], ["Ga", 0.8013, 0.3765, 0.8655], ["O", 0.9677, 0.8958, 0.6736], ["Si", 0.1187, 0.617, 0.9328], ["Ga", 0.5121, 0.6867, 0.5637], ["O", 0.5582, 0.2649, 0.9452], ["O", 0.1374, 0.0667, 0.7172]]}, "structure_after_r2scan": {"lattice_angstrom": [[11.361, 0.0, 0.0], [0.0, 11.361, 0.0], [0.0, 0.0, 33.728]], "sites_fractional": [["Ge", 0.0094, 0.0384, 0.4138], ["Ge", 0.2282, 0.2266, 0.4193], ["Ge", 0.0298, 0.5201, 0.4151], ["Ge", 0.1846, 0.7504, 0.4324], ["Ge", 0.5027, 0.0158, 0.4229], ["Ge", 0.7222, 0.2207, 0.4425], ["Ge", 0.5232, 0.5327, 0.4224], ["Ge", 0.7395, 0.7329, 0.4233], ["Ge", 0.1259, 0.3685, 0.3768], ["Ge", 0.3762, 0.1281, 0.3784], ["Ge", 0.1264, 0.886, 0.3771], ["Ge", 0.3745, 0.631, 0.3792], ["Ge", 0.6352, 0.3663, 0.3844], ["Ge", 0.8538, 0.1476, 0.3786], ["Ge", 0.6264, 0.8776, 0.3831], ["Ge", 0.8762, 0.6266, 0.3795], ["Ge", 0.9956, 0.249, 0.3361], ["Ge", 0.2568, 0.0029, 0.3361], ["Ge", 0.0007, 0.7523, 0.3373], ["Ge", 0.2538, 0.5001, 0.3374], ["Ge", 0.5032, 0.2562, 0.3382], ["Ge", 0.7502, 0.0008, 0.3382], ["Ge", 0.5024, 0.754, 0.3384], ["Ge", 0.7491, 0.4973, 0.3388], ["Ge", 0.125, 0.125, 0.2947], ["Ge", 0.375, 0.375, 0.2947], ["Ge", 0.125, 0.625, 0.2947], ["Ge", 0.375, 0.875, 0.2947], ["Ge", 0.625, 0.125, 0.2947], ["Ge", 0.875, 0.375, 0.2947], ["Ge", 0.625, 0.625, 0.2947], ["Ge", 0.875, 0.875, 0.2947], ["Ge", 0.0, 0.0, 0.2526], ["Ge", 0.25, 0.25, 0.2526], ["Ge", 0.0, 0.5, 0.2526], ["Ge", 0.25, 0.75, 0.2526], ["Ge", 0.5, 0.0, 0.2526], ["Ge", 0.75, 0.25, 0.2526], ["Ge", 0.5, 0.5, 0.2526], ["Ge", 0.75, 0.75, 0.2526], ["Ge", 0.125, 0.375, 0.2105], ["Ge", 0.375, 0.125, 0.2105], ["Ge", 0.125, 0.875, 0.2105], ["Ge", 0.375, 0.625, 0.2105], ["Ge", 0.625, 0.375, 0.2105], ["Ge", 0.875, 0.125, 0.2105], ["Ge", 0.625, 0.875, 0.2105], ["Ge", 0.875, 0.625, 0.2105], ["Ge", 0.0, 0.25, 0.1684], ["Ge", 0.25, 0.0, 0.1684], ["Ge", 0.0, 0.75, 0.1684], ["Ge", 0.25, 0.5, 0.1684], ["Ge", 0.5, 0.25, 0.1684], ["Ge", 0.75, 0.0, 0.1684], ["Ge", 0.5, 0.75, 0.1684], ["Ge", 0.75, 0.5, 0.1684], ["Ge", 0.125, 0.125, 0.1263], ["Ge", 0.375, 0.375, 0.1263], ["Ge", 0.125, 0.625, 0.1263], ["Ge", 0.375, 0.875, 0.1263], ["Ge", 0.625, 0.125, 0.1263], ["Ge", 0.875, 0.375, 0.1263], ["Ge", 0.625, 0.625, 0.1263], ["Ge", 0.875, 0.875, 0.1263], ["Ge", 0.9977, 0.0035, 0.0832], ["Ge", 0.2511, 0.2464, 0.0831], ["Ge", 0.9998, 0.5051, 0.0866], ["Ge", 0.2492, 0.745, 0.0845], ["Ge", 0.496, 0.005, 0.0824], ["Ge", 0.7501, 0.2472, 0.0818], ["Ge", 0.5023, 0.4997, 0.0833], ["Ge", 0.746, 0.7499, 0.086], ["Ge", 0.1219, 0.3789, 0.0468], ["Ge", 0.366, 0.1202, 0.0347], ["Ge", 0.1128, 0.8622, 0.0441], ["Ge", 0.3747, 0.6221, 0.0414], ["Ge", 0.6255, 0.3753, 0.039], ["Ge", 0.8777, 0.1272, 0.0372], ["Ge", 0.625, 0.8751, 0.0444], ["Ge", 0.8707, 0.625, 0.0457], ["Ge", 0.9892, 0.2845, 0.0011], ["Ge", 0.2543, 0.9539, 0.0009], ["Ge", 0.9618, 0.7645, 0.0006], ["Ge", 0.2601, 0.4782, 0.0033], ["Ge", 0.4743, 0.2777, 0.9965], ["Ge", 0.7605, 0.9785, 0.001], ["Ge", 0.4846, 0.7684, 0.0032], ["Ge", 0.7773, 0.4861, 0.0013], ["Si", 0.7253, 0.0158, 0.6006], ["O", 0.7096, 0.371, 0.9106], ["O", 0.9918, 0.4903, 0.4647], ["Ga", 0.8395, 0.7908, 0.7028], ["Si", 0.4157, 0.473, 0.6751], ["Si", 0.3041, 0.6462, 0.728], ["O", 0.7108, 0.1558, 0.6063], ["Ga", 0.2104, 0.1971, 0.8328], ["O", 0.7012, 0.426, 0.4926], ["O", 0.8754, 0.7132, 0.6203], ["O", 0.0064, 0.5142, 0.6408], ["Si", 0.9233, 0.7497, 0.792], ["O", 0.9988, 0.8337, 0.8202], ["Ga", 0.3309, 0.4027, 0.4901], ["O", 0.404, 0.9635, 0.4594], ["O", 0.0329, 0.0872, 0.632], ["O", 0.6498, 0.889, 0.8408], ["O", 0.4631, 0.9817, 0.6132], ["Ga", 0.4582, 0.6485, 0.8008], ["O", 0.2064, 0.8698, 0.5272], ["O", 0.5137, 0.573, 0.6728], ["O", 0.9691, 0.8666, 0.5205], ["O", 0.0699, 0.047, 0.5543], ["Ga", 0.1085, 0.1879, 0.9195], ["Ga", 0.3097, 0.8964, 0.7027], ["O", 0.5589, 0.2444, 0.7557], ["O", 0.0568, 0.5378, 0.8976], ["Ga", 0.9096, 0.5195, 0.7312], ["O", 0.861, 0.8703, 0.9814], ["O", 0.1652, 0.6016, 0.4185], ["O", 0.0022, 0.6372, 0.7774], ["Si", 0.2703, 0.3311, 0.6229], ["O", 0.2596, 0.9478, 0.7595], ["Ga", 0.4363, 0.1834, 0.7802], ["O", 0.47, 0.8595, 0.6903], ["O", 0.4818, 0.0279, 0.8012], ["O", 0.1613, 0.9359, 0.9581], ["O", 0.8841, 0.2603, 0.8522], ["Si", 0.8254, 0.2738, 0.6854], ["O", 0.3627, 0.377, 0.9827], ["O", 0.6111, 0.8769, 0.7615], ["O", 0.6146, 0.6551, 0.7953], ["Ga", 0.3469, 0.878, 0.4988], ["Ga", 0.9866, 0.0538, 0.6828], ["O", 0.6389, 0.9835, 0.5635], ["O", 0.459, 0.4929, 0.4698], ["O", 0.3726, 0.2227, 0.6212], ["O", 0.7345, 0.5817, 0.9626], ["Si", 0.1945, 0.0854, 0.7525], ["Ga", 0.6395, 0.6302, 0.6473], ["Ga", 0.3763, 0.242, 0.562], ["O", 0.0412, 0.7688, 0.4533], ["O", 0.6257, 0.6376, 0.4407], ["O", 0.8516, 0.3038, 0.6394], ["Si", 0.9669, 0.904, 0.8615], ["Ga", 0.5618, 0.7727, 0.7255], ["O", 0.0776, 0.488, 0.7319], ["O", 0.3166, 0.903, 0.901], ["Si", 0.3447, 0.0419, 0.8939], ["O", 0.9582, 0.134, 0.9159], ["O", 0.2376, 0.318, 0.5762], ["O", 0.1157, 0.4593, 0.8119], ["O", 0.7427, 0.3627, 0.5709], ["O", 0.6049, 0.1143, 0.4452], ["O", 0.235, 0.6217, 0.7699], ["Si", 0.5693, 0.3776, 0.9153], ["Si", 0.397, 0.4009, 0.8459], ["O", 0.6571, 0.0336, 0.9671], ["Ga", 0.2206, 0.6733, 0.5241], ["O", 0.7336, 0.1269, 0.8883], ["O", 0.5345, 0.5041, 0.9336], ["O", 0.904, 0.6397, 0.6932], ["O", 0.3504, 0.4467, 0.6332], ["O", 0.1189, 0.1263, 0.4371], ["O", 0.2017, 0.487, 0.5045], ["O", 0.2958, 0.4451, 0.8745], ["Si", 0.8907, 0.594, 0.6454], ["O", 0.1272, 0.2741, 0.8707], ["O", 0.8192, 0.6864, 0.8201], ["Si", 0.8722, 0.1372, 0.8777], ["Ga", 0.335, 0.9455, 0.8077], ["Ga", 0.7363, 0.7764, 0.8659], ["O", 0.8678, 0.9856, 0.5919], ["Si", 0.082, 0.9046, 0.5474], ["O", 0.9129, 0.2057, 0.5733], ["O", 0.4283, 0.5005, 0.8137], ["O", 0.2873, 0.7367, 0.4744], ["O", 0.9176, 0.3721, 0.7049], ["Ga", 0.0637, 0.4138, 0.6779], ["O", 0.5469, 0.7234, 0.9581], ["O", 0.0902, 0.9139, 0.8852], ["O", 0.1863, 0.725, 0.9188], ["O", 0.6576, 0.6662, 0.8928], ["O", 0.97, 0.4322, 0.5355], ["O", 0.4279, 0.0983, 0.5463], ["O", 0.4353, 0.6821, 0.7461], ["O", 0.2922, 0.0523, 0.8466], ["Ga", 0.1387, 0.4399, 0.866], ["Si", 0.1866, 0.8659, 0.9167], ["O", 0.4404, 0.3584, 0.5301], ["O", 0.5843, 0.5951, 0.5463], ["O", 0.8623, 0.1432, 0.697], ["O", 0.3761, 0.8678, 0.9859], ["O", 0.8835, 0.3869, 0.9816], ["O", 0.6831, 0.7446, 0.6898], ["O", 0.2844, 0.0167, 0.6714], ["O", 0.357, 0.2768, 0.8206], ["Ga", 0.6146, 0.1072, 0.9224], ["O", 0.5312, 0.1337, 0.6848], ["Ga", 0.8172, 0.4165, 0.5272], ["O", 0.4551, 0.8652, 0.5419], ["O", 0.4817, 0.0665, 0.8966], ["O", 0.3122, 0.5237, 0.7045], ["Si", 0.5618, 0.2551, 0.7077], ["O", 0.5582, 0.7365, 0.6138], ["O", 0.3315, 0.6555, 0.56], ["O", 0.3128, 0.1635, 0.7464], ["O", 0.9991, 0.6759, 0.9594], ["O", 0.1333, 0.1284, 0.7931], ["O", 0.2996, 0.2734, 0.4622], ["O", 0.7621, 0.5329, 0.642], ["O", 0.0652, 0.6424, 0.5244], ["O", 0.1015, 0.2618, 0.9666], ["O", 0.7233, 0.4751, 0.8322], ["O", 0.6925, 0.3042, 0.6973], ["Ga", 0.5517, 0.8737, 0.6436], ["Si", 0.115, 0.5459, 0.7753], ["Si", 0.621, 0.6208, 0.9363], ["Si", 0.8017, 0.2635, 0.5973], ["O", 0.8667, 0.8131, 0.7547], ["Si", 0.495, 0.9878, 0.5651], ["O", 0.8702, 0.8319, 0.8862], ["O", 0.1885, 0.5341, 0.9617], ["O", 0.6963, 0.9394, 0.6391], ["Si", 0.9385, 0.8456, 0.4743], ["Ga", 0.4071, 0.0982, 0.6536], ["O", 0.8123, 0.7795, 0.4676], ["Ga", 0.5622, 0.4699, 0.5154], ["Si", 0.0574, 0.509, 0.5076], ["O", 0.9173, 0.0315, 0.8486], ["O", 0.7803, 0.5352, 0.7592], ["Si", 0.9808, 0.0904, 0.5884], ["O", 0.4367, 0.8154, 0.8141], ["O", 0.4661, 0.3526, 0.6932], ["O", 0.2465, 0.7516, 0.7037], ["Si", 0.5623, 0.9036, 0.8047], ["O", 0.1707, 0.3177, 0.6569], ["O", 0.5088, 0.3561, 0.8723], ["O", 0.0765, 0.8449, 0.5906], ["O", 0.2597, 0.1287, 0.9177], ["Ga", 0.9478, 0.8521, 0.6207], ["Si", 0.7314, 0.5788, 0.8011], ["O", 0.9316, 0.9748, 0.4537], ["Ga", 0.7764, 0.3644, 0.8634], ["O", 0.9327, 0.8957, 0.6739], ["Si", 0.1054, 0.6157, 0.9343], ["Ga", 0.4812, 0.6981, 0.5654], ["O", 0.5406, 0.2622, 0.9453], ["O", 0.0999, 0.0654, 0.7191]]}, "definitions": "The barrier for holes is the channel's valence edge less the insulator's, and that for electrons is the insulator's conduction edge less the channel's. By our own rule, the glass's valence edge passes over one filled level for every 20 anions, which in oxides usually puts it 0.2 to 0.7 eV under the highest, and with nitrogen can put it further. Its conduction edge passes over up to as many empty levels that are spread over fewer than ten atoms.", "run_times": ["r²SCAN and HSE06 on the channel's crystal in our DFT code (8 atoms): 44 s on 16 vCPUs (Intel Xeon).", "melt, quench and vibrations of the glass with PET-MAD, 6 runs (121 atoms): 2,472 to 2,570 s each on 4 vCPUs (AMD EPYC).", "r²SCAN relaxation of the glass in our DFT code, 6 runs (121 atoms): 271 to 536 s each on 16 vCPUs (AMD EPYC, Intel Xeon).", "levels of the glass in our DFT code, once with HSE06 and twice with dielectric-dependent PBE0, 6 runs (121 atoms): 306 to 722 s each on 16 vCPUs (AMD EPYC).", "melt and quench of the insulator on the channel with PET-MAD, 10 runs (247 atoms): 637 to 1,507 s each on 16 vCPUs (AMD EPYC).", "r²SCAN relaxation of the stack in our DFT code, 10 runs (247 atoms): 247 to 859 s each on 16 vCPUs (AMD EPYC, Intel Xeon)."]}